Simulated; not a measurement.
{"formula": "Ti3MnRh2Al3", "space_group": "P-62m", "property": "magnetic ground state among collinear orders", "method": {"name": "r²SCAN", "program": "dft", "known_error": "On metals of V to Ni other than oxides and halides in our tests, it told rightly whether a magnet has a net moment or is an antiferromagnet in 82 of 96, made strong magnets' net moments 14% too large on average, and gave moments to 13 of 22 that have no magnetic order. Its competing phases and elements may have used any of our builds. Put on one zero, their energies agreed within 0.13 meV per atom in nine of ten, but about one magnetic run in fifty ended in another state."}, "structure": {"cell": {"a": 7.18, "c": 2.936}, "sites": [["Ti", "3f", 0.2672, 0, 0], ["Mn", "1b", 0, 0, 0.5], ["Rh", "2c", "1/3", "2/3", 0], ["Al", "3g", 0.6204, 0, 0.5]], "relaxed_in": "r²SCAN", "starting_structure": "a calculated one from the Alexandria database"}, "values": {"magnetic_order": "none", "kind_of_order_is_decided_in_this_method": true, "net_moment_μB_per_formula_unit": 0.0}, "ground_state": {"method": "r²SCAN", "program": "dft", "energy_above_hull_meV_per_atom": 74}, "notes_on_the_results": {"notes": ["No lower state came from starting with parallel or opposed spins."]}}